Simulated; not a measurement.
{"formula": "EuMnO3", "space_group": "Pnma", "property": "relaxed structure and ground state", "method": {"name": "r²SCAN", "program": "dft", "in_general": "The crystal is relaxed with density functional theory in a plane-wave PAW code, using r²SCAN, a meta-GGA functional, with spin. DFT starts from a learned potential's guess (PET-MAD or PET-OMat) where that lies near the starting structure, and from the starting structure too where the guess goes far. A few collinear magnetic orders are tried wherever a moment survives, and the relaxation keeps the starting symmetry unless such an order lowers it. All this is at 0 K, for perfectly ordered crystals, without zero-point energy, spin–orbit coupling, a Hubbard U or long-range dispersion forces.", "caveats": ["r²SCAN puts Eu's filled 4f levels too high, which narrows the gap of a compound of divalent Eu or closes it, and its volume can be 5% too small. It also binds trivalent Eu too weakly, by about 0.6 eV for each Eu atom beyond its usual error, in our test against measurement.", "In our tests r²SCAN made most magnetic metals' net moments too large, a few by over half. A weak moment can be several times too large, and even a large one may not be real.", "The ground state's runs didn't search the filling of the open d or f shell, so a state of lower energy, perhaps with a gap, may have been missed."]}, "notes": ["r²SCAN puts Eu's filled 4f levels too high, which narrows the gap of a compound of divalent Eu or closes it, and its volume can be 5% too small. It also binds trivalent Eu too weakly, by about 0.6 eV for each Eu atom beyond its usual error, in our test against measurement.", "In our tests r²SCAN made most magnetic metals' net moments too large, a few by over half. A weak moment can be several times too large, and even a large one may not be real."], "caution": "Some of these results are doubtful; see the notes after them.", "structure": {"cell": {"a": 5.42, "b": 7.679, "c": 5.402}, "sites": [["Eu", "4c", 0.0313, 0.25, 0.4953], ["Mn", "4a", 0, 0, 0], ["O", "4c", 0.4898, 0.25, 0.5624], ["O", "8d", 0.2138, 0.5325, 0.7143]], "relaxed_in": "r²SCAN", "starting_structure": "a measured one from the Crystallography Open Database", "before_relaxation": {"space_group": "Pnma", "cell": {"a": 5.866, "b": 7.448, "c": 5.34}, "sites": [["Eu", "4c", 0.0759, 0.25, 0.4841], ["Mn", "4a", 0, 0, 0], ["O", "4c", 0.47, 0.25, 0.6], ["O", "8d", 0.1746, 0.5487, 0.7065]]}}, "values": {"volume_Å3_per_atom": 11.24, "density_g_per_cm3": 7.53, "formation_energy_eV_per_atom": -2.754, "cohesive_energy_eV_per_atom": 5.54, "band_gap_eV": 0.0, "magnetic_order": "ferrimagnetic", "net_spin_moment_μB_per_formula_unit": 2.84, "largest_atomic_spin_moment_μB": 6.27}, "measured": ["Measured at an unlisted temperature: a = 5.866 Å, b = 7.448 Å and c = 5.340 Å (Mori et al., Materials Letters 54, 238, 2002; COD 1531803). The relaxed volume is 3.6% smaller. In the measured cell, the relaxed fractional coordinates put every atom within 0.27 Å of its measured place. One Eu atom's 8 nearest O in the measured crystal lie at a mean of 2.46 Å, and in the relaxed one the same atoms lie at a mean of 2.54 Å. Either the calculation or the measurement may be at fault, since published coordinates are often much less sure than the cell."], "notes_on_the_results": {"notes": ["Relaxed EuMnO₃: space group Pnma, 20 atoms in the primitive cell, 11.24 Å³ per atom, 7.53 g/cm³", "Neighbours: Eu has 10 O at 2.40 to 3.02 Å [2 more O at 3.18 Å]. Mn has 6 O at 1.95 Å [MnO₆ octahedron]. O1 has 2 Mn at 1.95 Å (160° apart) and 4 Eu (2 at 2.40 to 2.51 and 2 at 2.96 to 3.02 Å). O2 has 2 Mn at 1.95 Å (158° apart) and 3 Eu (1 at 2.42, 1 at 2.65 and 1 at 2.66 Å). The shortest Eu–Mn distance is 3.18 Å, Eu–Eu 3.79 Å and Mn–Mn 3.83 Å.", "DFT ends in this structure both from the starting structure and from a learned potential's guess.", "Formation energy: −2.754 eV per atom, from distorted bcc Eu (space group Cmme, antiferromagnetic in r²SCAN), antiferromagnetic δ-Mn (space group Im-3m, lower in r²SCAN than its usual form) and O₂ molecules.", "A moment of about 6 μB marks Eu as trivalent, or nearly so. The real trivalent ion has no moment in its ground state, since its orbital moment, which is left out here, cancels its spin. r²SCAN also puts its one empty majority-spin 4f level at or just above the Fermi level, which closes any real gap or makes it far too narrow.", "Magnetism: ferrimagnetic, with a net moment of 2.84 μB per formula unit (μ₀M = 0.589 T). Spins are opposed in all of the Eu–Mn pairs at 3.18 Å and in all at 3.30 Å. The pairs of Mn spins that O bridges at over 140° are Mn–O–Mn at 3.83 Å (158 to 160°). The moments within atomic spheres, whose radii are about 0.4 of each atom's shortest bond and so grow with it, are Eu 6.27, Mn −3.04, O1 −0.06, O2 −0.05 μB.", "This is the lowest state found from 43 collinear starts. On the structure relaxed from parallel spins, rougher runs with fewer k-points give the states these energies in meV per Eu or Mn atom, by the share of pairs that are opposed: this order (none of Mn–Mn at 3.83 Å, none of Eu–Eu at 3.79 Å, none at 3.86 Å and all of Eu–Mn at 3.18 Å), −4.4; none of Mn–Mn at 3.83 Å, half of Eu–Eu at 3.79 Å, half at 3.86 Å and 3/4 of Eu–Mn at 3.18 Å, −1.7; none of Mn–Mn at 3.83 Å, all of Eu–Eu at 3.79 Å, all at 3.86 Å and half of Eu–Mn at 3.18 Å, −0.4; parallel, 0; all of Mn–Mn at 3.83 Å, none of Eu–Eu at 3.79 Å, none at 3.86 Å and half of Eu–Mn at 3.18 Å, +110. With the full k-points, and relaxed only where that promised a gain, this state lies 4.2 meV per Eu or Mn atom below parallel spins. Relaxing this order promised next to no gain, so its structure is the one to which the parallel start relaxed. The list leaves out further states, from −0.2 up.", "Band gap (r²SCAN): none, so it is a metal. The density of states at the Fermi level, averaged over about 0.1 eV, is 1.10 per eV per atom. Its spin polarisation is 77%, in favour of the majority spin. It isn't a half-metal: the majority spin has a gap of 0.29 eV, but the Fermi level lies 0.06 eV above it."], "on_the_method": {"caveats": ["A moment of about 6 μB marks Eu as trivalent, or nearly so. The real trivalent ion has no moment in its ground state, since its orbital moment, which is left out here, cancels its spin. r²SCAN also puts its one empty majority-spin 4f level at or just above the Fermi level, which closes any real gap or makes it far too narrow."]}}, "run_times": {"this_calculation": ["r²SCAN single point, 10 runs (20 atoms, spin-polarised): from 16 s (72 k-points, light settings) to 34 s (54 k-points) on 4 vCPUs (AMD EPYC), summing to 4.4 min.", "r²SCAN single point, 36 runs (spin-polarised): from 9 s (20 atoms, 90 k-points, light settings) to 2.4 min (20 atoms, 392 k-points) on 16 vCPUs, summing to 20 min.", "r²SCAN relaxation, 12 runs (20 atoms, spin-polarised): from 24 s (72 k-points, 4 steps) to 5.8 min (392 k-points, 6 steps) on 16 vCPUs, summing to 22 min.", "r²SCAN single point, 7 runs (spin-polarised, light settings): from 3.6 min (20 atoms, 90 k-points) to 13 min (40 atoms, 48 k-points) on 16 vCPUs, summing to 53 min.", "r²SCAN single point with band energies, 2 runs (20 atoms, 392 k-points, spin-polarised): 25 s (bands at 22 k-points) and 43 s (bands at 172 k-points) on 16 vCPUs (AMD EPYC).", "Together these used 26 vCPU-hours."]}}